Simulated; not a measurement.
{"formula": "FeSc2PuO8", "space_group": "Cmmm", "property": "orbital make-up of the electronic states", "method": {"name": "r²SCAN+U (U = 2.5 eV on Fe and 1 eV on Pu), with Löwdin's projections of the states", "program": "dft", "known_error": "We haven't tested it with a U on an f shell, and without a U another choice of orbitals often changes a share by 10 to 60% of itself, and typically moves a centre by 0.1 eV, or by 0.3 for an early metal's d and 0.7 for a metal's p."}, "notes": ["The DFT code projects the states on free atoms' orbitals, made orthogonal by Löwdin's method, and our own script averages over energy, so counts and shares are approximate.", "A shell's centre is the mean energy of the middle 80% of its filled states, over all its element's atoms, and its marks are the means around their 10% and 90% points. Its count includes its share of the bonds, so a formally empty shell has one too.", "What a shell has below the lowest energy that is counted, as in the 2s bands of N, O and F, is left out, so its count can be short.", "Energies are from the valence-band top, and states are counted down to −12 eV. A shell may have gaps between its marks, so its centre is a mean and needn't be a level. Weight in a distant band can pull a mark far out, and the centre too.", "The U lowers the filled states of the shell that it acts on and raises the empty ones, so these figures depend on its size.", "In reality the 5f states of Pu are much changed by spin–orbit coupling and by correlation, which are left out, so their figures are only a rough guide.", "The shares of the highest filled and the lowest empty state are means over any states that are degenerate with them. Those within 0.3 eV can differ, since a flatter band nearby can outweigh that state.", "The rest of the states lies in shells that aren't named, such as most elements' outer s, or in no orbital, as between the atoms. Most metals' empty p shells aren't projected on, so their neighbours' counts and shares take in part of that weight.", "The d shells of Sc and Pu are wide enough to take in part of the neighbours' states, so their weight in the filled states can be too high.", "The remaining notes are on the crystal's structure and ground state.", "In our tests on oxides, the gap in r²SCAN with a U missed measured ones by 0.5 eV on average, and was about as often too wide as too narrow.", "With spin–orbit coupling a gap in r²SCAN+U is usually too narrow, so it needn't be nearer the real one than the gap without.", "r²SCAN+U can choose the wrong magnetic order, or give one to a crystal that really has none."], "caution": "The crystal's structure or ground state is in some doubt; see the notes after the results.", "values": {"filled_shells": {"Fe 3d": {"electrons_per_atom": 5.6, "centre_eV": -5.55, "lower_mark_eV": -6.4, "upper_mark_eV": -1.7}, "Sc 3d": {"electrons_per_atom": 1.1, "centre_eV": -2.47, "lower_mark_eV": -4.3, "upper_mark_eV": -0.7}, "Pu 6d": {"electrons_per_atom": 1.6, "centre_eV": -3.86, "lower_mark_eV": -4.8, "upper_mark_eV": -2.2}, "Pu 5f": {"electrons_per_atom": 4.7, "centre_eV": -2.25, "lower_mark_eV": -3.6, "upper_mark_eV": -1.0}, "O 2p": {"electrons_per_atom": 4.7, "centre_eV": -2.26, "lower_mark_eV": -4.2, "upper_mark_eV": -0.5}}, "shares_within_0.3_eV_of_the_valence_band_top_percent": {"O 2p": 79, "Fe 3d": 8, "Pu 5f": 4, "Sc 3d": 3, "Pu 6d": 1, "the rest": 5}, "shares_within_0.3_eV_of_the_conduction_band_bottom_percent": {"Pu 5f": 74, "O 2p": 20, "Sc 3d": 2, "Fe 3d": 1, "the rest": 3}, "shares_of_the_highest_filled_state_percent": {"O 2p": 97, "Fe 3d": 1, "Sc 3d": 1}, "shares_of_the_lowest_empty_state_percent": {"Pu 5f": 70, "O 2p": 21, "Sc 3d": 3, "Fe 3d": 2, "the rest": 4}}, "structure": {"cell": {"a": 6.587, "b": 6.871, "c": 6.424}, "sites": [["Fe", "2a", 0, 0, 0], ["Sc", "4l", 0, 0.5, 0.2327], ["Pu", "2d", 0, 0, 0.5], ["O", "4g", 0.2944, 0, 0], ["O", "4h", 0.2989, 0, 0.5], ["O", "8n", 0, 0.1888, 0.2587]], "relaxed_in": "r²SCAN+U (U = 2.5 eV on Fe and 1 eV on Pu)", "starting_structure": "a calculated one from the Alexandria database"}, "ground_state": {"method": "r²SCAN+U", "program": "dft", "energy_above_hull_meV_per_atom": 134, "magnetic_order": "antiferromagnetic"}, "notes_on_the_results": {"notes": ["The remaining notes are on the crystal's structure and ground state.", "The ground state's moments on plutonium are the spins alone, without the orbital moments that spin–orbit coupling brings. The real moments on plutonium, and their order, may be quite different, or they may vanish.", "The electrons with a U may settle in several states, and this is the lowest that a search found in this cell."]}, "run_times": {"this_property": ["r²SCAN+U single point with density of states (24 atoms, 72 k-points, 648-point k-mesh for the density of states, spin-polarised): 44 s on 16 vCPUs (AMD EPYC)."]}}